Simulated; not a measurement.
{"formula": "Cs3PaPu2Te6", "space_group": "C2/m", "property": "relaxed structure and formation energy", "method": {"name": "r²SCAN+rVV10", "program": "dft", "known_error": "On compounds of Pa to Cm in our tests, with or without rVV10, it missed over 50 measured formation enthalpies by 0.07 to 0.08 eV per atom and 147 volumes by 2.2% on average."}, "notes": ["A learned potential took the relaxation's first steps, and DFT finished it. No distortion of lower symmetry was looked for, except any that an order of spins or orbitals brings, so the crystal may be unstable against one.", "The values with spin–orbit coupling rest on a further run, with no atom moved and the spins started along c. All the others leave it out. With Pa to Cm we haven't tested the coupling's effect on the formation energy against measurement, and it can differ much between functionals and between programs.", "The hull is built from a list of measured and predicted phases of these elements, in the same method. Most of those were relaxed by a learned potential and then loosely by DFT, which in a few left the potential's cell as it was.", "In our tests the cohesive energies of Th to Cm missed by up to 1 eV per atom.", "The density takes Pu's mass number as 244.", "The states at the Fermi level are averaged over about 0.1 eV.", "A label such as Cs1 counts that element's sites, in the structure's order.", "The formation energy is relative to bcc Cs, tetragonal Pa, distorted δ-Pu (not its usual form, antiferromagnetic in r²SCAN+rVV10, unlike the real metal) and trigonal Te.", "Our list of phases has no other structure of this formula, so none was compared.", "Few compounds of Pa have been made, so a missing competing phase is likelier than usual.", "A partly filled 5f shell has several states in r²SCAN, and a calculation can end in one that is up to 0.1 eV per atom above the lowest, with another gap and another ranking of the magnetic orders. In our tests, r²SCAN's volumes for metals with moments on uranium, plutonium or americium ran from 6% too small to 15% too large.", "The moments on protactinium and plutonium are the spins alone, without the orbital moment, which opposes the spin and is usually as large or larger. The real moments on protactinium and plutonium, and their order, may be quite different, and in many such metals they vanish. With five 5f electrons plutonium's real moment is about 1 μB at most, and with six it is zero, so a larger spin here doesn't mean a larger real moment.", "Protactinium and plutonium have no stable isotopes, so this crystal is radioactive.", "r²SCAN+rVV10 can give a metal moments that are too large, or that the real one lacks, and can choose the wrong order."], "caution": "Some of these results are doubtful; see the notes after them.", "values": {"formation_energy_eV_per_atom": -1.391, "energy_above_hull_meV_per_atom": 0, "cohesive_energy_eV_per_atom": 4.03, "band_gap_eV": 0.0, "states_at_fermi_level_per_eV_per_atom": 0.89, "unenhanced_sommerfeld_coefficient_mJ_per_K2_per_mol_of_atoms": 2.09, "density_g_per_cm3": 6.37, "volume_Å3_per_atom": 40.89, "magnetic_order": "ferromagnetic", "kind_of_order_is_decided_in_this_method": false, "net_moment_μB_per_formula_unit": 12.0, "formation_energy_with_spin_orbit_eV_per_atom": -1.359, "band_gap_with_spin_orbit_eV": 0.0, "states_at_fermi_level_with_spin_orbit_per_eV_per_atom": 0.75, "dimensions_of_bonding": 3, "is_polar": false, "nearest_neighbours_Å": {"Pa–Te": 3.12, "Pu–Te": 3.2, "Cs–Te": 3.78}, "neighbours": {"Cs1": "6 Te (4 at 3.78 and 2 at 3.84 Å)", "Cs2": "6 Te (2 at 3.78, 2 at 3.80 and 2 at 3.82 Å)", "Pa": "6 Te at 3.12 Å [PaTe₆ octahedron]", "Pu": "6 Te (4 at 3.20 and 2 at 3.21 Å) [PuTe₆ octahedron, angles 84 to 94°]", "Te1": "1 Pa at 3.12 Å, 2 Pu at 3.21 Å and 3 Cs (2 at 3.80 and 1 at 3.84 Å)", "Te2": "1 Pa at 3.12 Å, 2 Pu at 3.20 Å and 3 Cs (2 at 3.78 and 1 at 3.82 Å)"}, "lowest_mixture_of_other_formulas": [{"formula": "Cs2PaTe3", "space_group": "P2_1/c", "share_of_atoms": 0.5, "formation_energy_eV_per_atom": -1.298, "structure_is_by_analogy": true}, {"formula": "CsPu2Te3", "space_group": "P6_3/mmc", "share_of_atoms": 0.5, "formation_energy_eV_per_atom": -1.468, "structure_is_from": "Alexandria"}], "energy_above_that_mixture_meV_per_atom": -8}, "structure": {"cell": {"a": 7.997, "b": 13.879, "c": 9.239, "beta": 106.85}, "sites": [["Cs", "2a", 0, 0, 0], ["Cs", "4g", 0, 0.3304, 0], ["Pa", "2d", 0, 0.5, 0.5], ["Pu", "4h", 0, 0.1667, 0.5], ["Te", "4i", 0.2397, 0, 0.6952], ["Te", "8j", 0.2272, 0.3374, 0.6942]], "relaxed_in": "r²SCAN+rVV10", "before_relaxation": {"source": "a calculated one from the Alexandria database", "space_group": "C2/m", "cell": {"a": 7.997, "b": 13.849, "c": 9.323, "beta": 106.61}, "sites": [["Cs", "2a", 0, 0, 0], ["Cs", "4g", 0, 0.3307, 0], ["Pa", "2d", 0, 0.5, 0.5], ["Pu", "4h", 0, 0.1664, 0.5], ["Te", "4i", 0.2399, 0, 0.6919], ["Te", "8j", 0.2258, 0.3378, 0.6909]]}}, "notes_on_the_results": {"notes": ["Through its 6 Te, Pa shares edges with 6 Pu. Through its 6 Te, Pu shares edges with 3 Pa and 3 Pu. That count leaves out Cs.", "The relaxed crystal is itself among the listed phases, one from Alexandria.", "The magnetic order is undecided, since the states that were compared may fill their orbitals differently.", "Its Fermi level lies less than 0.1 eV above a gap of about 0.4 eV, with 1 electron between them for every 12 atoms. DFT can miss strong correlation in the 5f bands of protactinium and plutonium, so the real states at the Fermi level may be quite different."]}, "run_times": {"relaxation_and_ground_state": ["The learned potential PET-OMat, first guess at the structure, which DFT may not use (12 atoms): 11 s on 4 vCPUs (Intel Xeon).", "r²SCAN+rVV10 single point (12 atoms, 3×3×3 k-mesh, spin-polarised): 2.9 min on 4 vCPUs (Intel Xeon).", "r²SCAN+rVV10 single point, 17 runs (spin-polarised, light settings): from 47 s (12 atoms, 80 k-points) to 69 min (24 atoms, 40 k-points) on 16 vCPUs, summing to 3.0 h.", "r²SCAN+rVV10 single point, 2 runs (24 atoms, 120 k-points, spin-polarised): 18 to 58 min each on 32 vCPUs (Intel Xeon).", "r²SCAN+rVV10 relaxation, 3 runs (spin-polarised): from 5.8 min (12 atoms, 100 k-points, 8 steps) to 24 min (24 atoms, 120 k-points, 2 steps) on 16 vCPUs, summing to 50 min.", "r²SCAN+rVV10 relaxation, 7 runs (spin-polarised): from 14 min (12 atoms, 200 k-points, 2 steps) to 3.3 h (24 atoms, 120 k-points, 4 steps) on 32 vCPUs (Intel Xeon), summing to 12 h.", "r²SCAN+rVV10 relaxation, with its SCF unconverged, 4 runs (spin-polarised): from 6.2 min (12 atoms, 200 k-points) to 36 min (24 atoms, 120 k-points) on 16 vCPUs (Intel Xeon), summing to 74 min.", "r²SCAN+rVV10 single point with band energies, 2 runs (12 atoms, 200 k-points, spin-polarised): 32 min (bands at 10 k-points) and 56 min (bands at 161 k-points) on 16 vCPUs (Intel Xeon).", "r²SCAN+rVV10 single point with density of states (12 atoms, 45 k-points, 360-point k-mesh for the density of states, spin-polarised): 5.5 min on 16 vCPUs (Intel Xeon).", "r²SCAN+rVV10+SOC single point with density of states (12 atoms, 45 k-points, 360-point k-mesh for the density of states): 48 min on 16 vCPUs (Intel Xeon).", "Together these used 546 vCPU-hours."]}}